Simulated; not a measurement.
{"formula": "MgTaF6", "space_group": "P-1", "property": "a calculation that gave no result", "of": {"calculation": "magnetocrystalline anisotropy", "settings": {"functional": "r2SCAN", "self-consistent": false}}, "method": {"name": "magnetocrystalline anisotropy, for the crystal as relaxed in r²SCAN", "program": "dft"}, "notes": ["The remaining notes are on the crystal's structure and ground state.", "The magnetic orders were compared without spin–orbit coupling, which is strong on Ta, and can change which is lowest.", "r²SCAN can choose the wrong magnetic order, or give one to a crystal that really has none."], "caution": "The crystal's structure or ground state is in some doubt; see the notes after the results.", "structure": {"cell": {"a": 5.106, "b": 5.22, "c": 5.328, "alpha": 65.07, "beta": 66.1, "gamma": 64.24}, "sites": [["Mg", "1a", 0, 0, 0], ["Ta", "1h", 0.5, 0.5, 0.5], ["F", "2i", 0.1674, 0.3322, 0.7555], ["F", "2i", 0.257, 0.8575, 0.2579], ["F", "2i", 0.3267, 0.7474, 0.7621]], "relaxed_in": "r²SCAN", "starting_structure": "a calculated one from the Alexandria database"}, "ground_state": {"method": "r²SCAN", "program": "dft", "energy_above_hull_meV_per_atom": 72, "magnetic_order": "ferromagnetic", "kind_of_order_is_decided_in_this_method": false}, "notes_on_the_results": {"notes": ["The anisotropy is not settled, since second variation couldn't be solved, and self-consistent runs alone aren't made for an order of so low a symmetry. The finest k-mesh has 100 points, with a smearing of 0.05 eV.", "The remaining notes are on the crystal's structure and ground state.", "The magnetic order is undecided, since the lowest states are too close to rank with confidence.", "The gap depends on the order: in r²SCAN and on the same k-points, another state, with opposed spins and no net moment, has a gap that is 0.09 eV wider.", "Without a U, the gap in r²SCAN of a compound with moments on an open d shell can be several times too narrow."]}, "run_times": {"this_calculation": ["r²SCAN single point with force-theorem magnetic anisotropy, stopped by an error (8 atoms, 100 k-points, spin-polarised): 38 s on 16 vCPUs (AMD EPYC).", "r²SCAN single point (8 atoms, 100 k-points, spin-polarised): 19 s on 4 vCPUs (AMD EPYC).", "pymatgen, Ewald sums of magnetic dipoles: 1 s on 4 vCPUs (AMD EPYC).", "Together these used 11 vCPU-minutes."]}}